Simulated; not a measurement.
{"formula": "SrGaSb", "space_group": "Pnma", "property": "optical response and colour of a metal", "method": {"name": "r²SCAN+rVV10", "program": "dft", "known_error": "In our tests on 21 metals, its reflectance near 633 nm missed the measured one by 4 percentage points in the median, but by 19 to 28 in copper, TiN and AuAl₂, and in an earlier test by 38 in VN."}, "notes": ["The spectrum is that of independent particles, without local fields or spin–orbit coupling. The free electrons' damping isn't calculated, but taken as 0.1 eV. The transitions between bands are smeared by 0.1 eV, and their lifetimes, which would smooth peaks and dips, are left out.", "A reflectance is a flat surface's at normal incidence, and the colour is that of its mirror reflection in daylight. They and ε are means over polarisations. The film is free-standing and has that mean ε, and the sunlight is AM1.5G. The sphere is far smaller than the wavelength, and a value for a range is a mean over photon energy."], "caution": "Some of these results are doubtful; see the notes after them.", "structure": {"cell": {"a": 8.164, "b": 4.831, "c": 9.177}, "sites": [["Sr", "4c", 0.1118, 0.25, 0.1738], ["Ga", "4c", 0.4934, 0.25, 0.9386], ["Sb", "4c", 0.1699, 0.25, 0.8211]], "relaxed_in": "r²SCAN+rVV10", "starting_structure": "a calculated one from the Alexandria database"}, "values": {"unscreened_plasma_energy_of_free_electrons_eV": null, "polarisation_of_plasmon_and_onset": "none, as they are those of the mean ε", "lowest_plasmon_eV": null, "interband_onset_eV": null, "reflectance_percent": {"450 nm": 48, "550 nm": 47, "633 nm": 44, "650 nm": 44}, "permittivity_at_633_nm": {"ε1": 11, "ε2": 16}, "interband_ε2": {"0.5 eV": 24, "0.75 eV": 15, "1 eV": 6.9, "1.25 eV": 7.5, "1.5 eV": 12, "2 eV": 16, "3 eV": 14, "5 eV": 6.4}, "colour_CIELAB": {"L*": 74, "a*": -3, "b*": -2, "C*": 3}, "sunlight_absorbed_by_an_opaque_piece_percent": 55, "daylight_through_a_10_nm_film_percent": 24, "width_of_hyperbolic_range_eV": 0.0, "absorption_of_a_small_sphere_in_water_um2_per_um3": {"400 to 700 nm": 12, "700 to 1350 nm": 4.8}, "mean_interband_ε2_from_800_to_2500_nm": 12}, "ground_state": {"method": "r²SCAN+rVV10", "program": "dft", "energy_above_hull_meV_per_atom": 55, "magnetic_order": "none"}, "notes_on_the_results": {"notes": ["In this method it is a semimetal, whose few free carriers depend on how the Fermi level is smeared. Their plasma energy comes out about 1.0 eV (0.7 along a, 1.5 along b and 0.8 along c), which is too rough to count as a value, and the plasmon gets none either.", "Up to 8 eV, the mean ε₂ of the transitions between bands has a local peak of 19 at 2.4 eV. It is already over 1 at 0.3 eV, the lowest energy that is looked at, so no onset is given.", "At 633 nm, by axis, ε is 10 + 25i along a, 10 + 6.2i along b and 11 + 17i along c. Depending on the polarisation, it reflects 53% along a, 32% along b and 46% along c, a contrast of 21 points.", "Between 0.5 and 5 eV, a small sphere of it in water absorbs with its most prominent peak at 1.18 eV, where its cross-section for each volume is 7.2 μm² per μm³ and ε is −1.4 + 5.8i for the polarisation that absorbs most. By 5 eV that cross-section has risen further, to 81. The sphere's plasmon needs ε₁ near −3.5 and a small ε₂.", "From 2.54 eV to 4.52 eV, ε₁ is negative for one polarisation and positive for another, and that is the widest of several such stretches. But to count as hyperbolic it has to be larger in size than ε₂ in both, and no such range is 0.05 eV wide. Within that stretch it comes nearest at 3.12 eV, where ε is −5.6 + 13i along a, 3.7 + 10i along b and 1.5 + 14i along c."]}, "run_times": {"this_property": ["r²SCAN+rVV10 single point with independent-particle optics (12 atoms, 168 k-points, 84-point k-mesh for the optics, 196 bands, k·p interpolation between the k-points): 35 s on 16 vCPUs (AMD EPYC)."]}}